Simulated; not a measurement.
{"reaction": "[Ba(H₂O)₉]²⁺ + H₃SiO₄⁻ ⇌ [Ba(H₃SiO₄)(H₂O)₈]⁺ + H₂O", "what": "Binding of H₃SiO₄⁻, to give Ba(II) with 1 × silicate, at a net charge of +1", "ligand": {"name": "silicate", "as_a_neutral_molecule": "H₄SiO₄", "SMILES_without_its_movable_protons,_and_with_its_donors_numbered": "[O-:1][Si]([O-:2])([O-:3])[O-:4]"}, "about": "An equilibrium in water at 25 °C and infinite dilution, of the sort that decides what wet etches, cleans and polishes dissolve and keep in solution. A complex here has one central atom, and is given in its lowest form found, with whatever number of bound waters that has. Ions and ligands are crossed to fill series, so many of these species would really precipitate, polymerise or react further, or form too slowly to be seen, and none of that is considered.", "series": ["Binding of H₃SiO₄⁻, to give M(II) with 1 × silicate, at a net charge of +1", "Binding of L, with a charge of −1, to give Ba(II) with 1 × L, at a net charge of +1", "Binding of H₃SiO₄⁻, to give Ba(II) with n × silicate, at a net charge of +2 − n"], "method": {"solvent": "There are two models of the water, both inside a continuum. The fuller one gives each solute 12 explicit outer waters, beyond any that are bound to its centre. The other has no outer waters. The continuum has no hydrogen bonds, and hydrates small or highly charged ions too weakly, so without outer waters a reaction that neutralises charge is often too favourable by many powers of ten.", "structures": "The learned potential OrbMol-v2, with a cheap continuum and corrections from DFT, searched the number of bound waters, the donors, the protons' places, the shape and the conformation. The lowest forms were then relaxed in B3LYP-D4 by PySCF, in C-PCM water with SMD's radii, with def2-SVP on H to F, def2-TZVP on heavier atoms (less the main groups' f functions), and diffuse functions on N, chalcogens and halogens. They were ranked by their free energy in ωB97M-V, the main method, less 8 kJ/mol for each bound water, which is our estimate of its gain from outer waters. The lowest was given outer waters, as were any close second and any likely form with one or two more bound waters, which may last only among outer ones. The lowest of those was then taken, by that method and the potential's vibrations, or by DFT's own where those were in doubt. It's used in every method. The model with no outer waters uses the form from which that cluster was begun, which needn't be its own lowest. Except under its clusters, a species is described below as it is with no outer waters.", "outer_waters": "The learned potential searched about 250 arrangements of the outer waters on that form, and B3LYP-D4 relaxed the whole of the likeliest cluster in which the solute keeps its protons and ligands. Its vibrations are from one-sided differences of DFT's forces, less the potential's estimate of their anharmonic error. A solute X has the chemical potential of X(H₂O)₁₂, less that of (H₂O)₁₂ at a twelfth of the liquid's concentration. One minimum so stands for the liquid's many arrangements. Bound waters may come off as it relaxes, which leaves more than 12 outer ones, and those further ones are subtracted at water's own chemical potential. The solute's conformation isn't searched again among the waters, so it may keep an inner hydrogen bond that they would really open. A free ligand, or an ion with only water's ligands, usually has the mean of two or three independent searches. Any CCSD(T) value with outer waters is ωB97M-V's, plus what CCSD(T) changes in the reaction without them, in which each proton is for this counted as H₃O⁺ less H₂O. There is none if a species has another form among the waters.", "free_energies": "All methods share the terms for nuclear motion: a rigid rotor with B3LYP-D4's unscaled harmonic vibrations, from differences of its forces, with Grimme's free-rotor entropy for modes under about 100 cm⁻¹. Small imaginary wavenumbers, which waters' nearly free turns often give, count as real. The terms include the spin's multiplicity and the symmetry number, which for a complex and its clusters is that of its donors on the nearest ideal polyhedron, halved if it's chiral and its ligand isn't. A linear complex has the whole molecule's, if that is larger. Other forms, conformers and orbital degeneracy aren't counted. Solutes are at 1 mol/L, and water is the pure liquid.", "energies": "Final energies are single points by PySCF, in the def2-TZVPD basis with density fitting, in SMD's continuum of water at 25 °C, with SMD18's radii for Br and I and at least 2 Å for each metal. Elements past Kr have def2's scalar-relativistic core potentials, and there is no other relativity, no spin–orbit coupling and no counterpoise correction. The second continuum is C-PCM, with 1.2 times the van der Waals radii (1.32 Å for H, and at least 2.4 Å for metals) and no surface tensions. The values in a vacuum are on the same structures. There most ions with two or more negative charges don't bind their last electrons, which only the basis holds in. Ba's radius in SMD is set to 2.68 Å, from Mantina and colleagues (doi:10.1021/jp8111556), in place of PySCF's default of 2.49 Å.", "water": "With outer waters, a water molecule's chemical potential is the step from (H₂O)₁₂ to (H₂O)₁₃, by the means of about 16 searches of each. Without them, it's that of one molecule in the continuum, at 55.34 mol/L.", "properties": "Charges, spins and Wiberg's bond orders are of ωB97M-V's orbitals in SMD, in intrinsic atomic orbitals that are built on the free atoms' Hartree–Fock orbitals. The frontier levels are that calculation's too, where the lowest empty one is often a diffuse state, and the dipole is about the centre of mass.", "tests": "Of 464 species that were searched again with twice the starts, 13 came out over 14 kJ/mol lower with outer waters, which is 2.5 powers of ten in a constant, and 13 as much higher. The largest fall was 25 kJ/mol. Of 925 searches of outer waters on ions that had several, 1 ended over 25 kJ/mol above their middle one, or the lower of two. Such a stray is left out, but wouldn't be noticed in a complex with a ligand, which nearly always has only one. In 189 reactions with no outer waters, ωB97M-V/def2-QZVPPD was 2.9 kJ/mol from the main method on average (4.2% of their free energies' mean size). In 189 reactions with no outer waters, ωB97M-V by Psi4 was 0.9 kJ/mol from the main method on average (1.3% of their free energies' mean size).", "runs": "The runs below include those on rival forms, whose warnings needn't apply to the forms that are used."}, "results": [{"model": "with 12 outer waters", "equation": "[Ba(H₂O)₉]²⁺ + H₃SiO₄⁻ ⇌ [Ba(H₃SiO₄)(H₂O)₈]⁺ + H₂O", "known_error": "Against 553 binding constants that were measured, or follow from measured constants, ωB97M-V's values with 12 outer waters were 2.5 powers of ten off on average (50% of their mean size), with a mean error of +1.8. The other methods' average misses were: PBE0-D3(BJ) 3.3, r²SCAN-D4 2.9, CCSD(T) 2.5 (on 131). Between like-charged cases that differ only in the ion or the ligand, the 2741 changes were off by 67% of their measured mean size, and 92% of the 1754 of a power of ten or more had the right sign. Within one oxidation state, the 2708 changes were off by 67% of their measured mean size, and 92% of the 1736 of a power of ten or more had the right sign. The check of ωB97M-V, whose marks were 2 powers of ten, 50% and 85%, was missed. For the 270 with a ligand that we class, like this one, as binding by one donor, the mean error was +0.3, with a standard deviation of 1.9. For the 137 with this case's charges, the mean error was +1.3, with a standard deviation of 2.0. For the 10 with this ion, the mean error was +0.8, with a standard deviation of 3.5. For the 5 with this ligand, the mean error was −0.6, with a standard deviation of 1.7.", "scatter": "Independent searches of one solute's outer waters scatter by about 6 kJ/mol, which here is a standard deviation of about 1.4 in the value.", "log₁₀ K of binding": {"ωB97M-V": -5.3, "PBE0-D3(BJ)": -5.2, "r²SCAN-D4": -5.8}, "agreement": "The 3 methods agree in sign, and span 0.6, or 11% of ωB97M-V's value. They share the structures and the model of the water, whose errors aren't in that spread."}, {"model": "with no outer waters", "equation": "[Ba(H₂O)₉]²⁺ + H₃SiO₄⁻ ⇌ [Ba(H₃SiO₄)(H₂O)₈]⁺ + H₂O", "known_error": "Against 553 binding constants that were measured, or follow from measured constants, ωB97M-V's values with no outer waters were 9.3 powers of ten off on average (185% of their mean size), with a mean error of +9.3. The other methods' average misses were: PBE0-D3(BJ) 10.0, r²SCAN-D4 10.1, LC-ωPBE-D3(BJ) 10.4, CCSD(T) 9.1 (on 188). Between like-charged cases that differ only in the ion or the ligand, the 2741 changes were off by 121% of their measured mean size, and 93% of the 1754 of a power of ten or more had the right sign. Within one oxidation state, the 2708 changes were off by 120% of their measured mean size, and 93% of the 1736 of a power of ten or more had the right sign. The check of ωB97M-V, whose marks were 2 powers of ten, 50% and 85%, was missed. For the 270 with a ligand that we class, like this one, as binding by one donor, the mean error was +6.9, with a standard deviation of 5.1. For the 137 with this case's charges, the mean error was +7.7, with a standard deviation of 4.2. For the 10 with this ion, the mean error was +4.3, with a standard deviation of 5.2. For the 5 with this ligand, the mean error was +8.7, with a standard deviation of 4.0.", "log₁₀ K of binding": {"ωB97M-V": 3.3, "PBE0-D3(BJ)": 4.7, "r²SCAN-D4": 4.8, "LC-ωPBE-D3(BJ)": 3.7}, "agreement": "The 4 methods agree in sign, and span 1.5, or 45% of ωB97M-V's value. They share the structures and the model of the water, whose errors aren't in that spread.", "in_another_continuum": {"ωB97M-V in C-PCM": 7.5}}], "free_energy's_parts_kJ_per_mol": {"ωB97M-V energy in a vacuum": -756.6, "ωB97M-V SMD solvation": 693.6, "B3LYP-D4 nuclear motion, with spin and symmetry": 44.0, "total with no outer waters": -19.0, "ωB97M-V change to the model with outer waters": 49.4, "total with 12 outer waters": 30.4}, "species": [{"species": "[Ba(H₂O)₉]²⁺", "spin": "singlet", "coordination_number": 9, "shape": "tricapped trigonal prismatic", "bonds_to_the_centre": [{"donor": "H₂O", "B3LYP-D4_lengths_Å": [2.837, 2.84, 2.84, 2.843, 2.843, 2.843, 2.853, 2.855, 2.857], "ωB97M-V_bond_orders": [0.04, 0.04, 0.04, 0.04, 0.04, 0.04, 0.04, 0.04, 0.04]}], "ωB97M-V_charges_e": {"Ba": 1.83, "H₂O, on average": 0.02}, "most_positive_proton": {"on": "O", "ωB97M-V_charge_e": 0.421, "B3LYP-D4_bond_length_Å": 0.969}, "ωB97M-V_levels_eV": {"highest filled": -11.929, "lowest empty": 0.195}, "ωB97M-V_dipole_D": 3.7, "ωB97M-V_SMD_solvation_energy_kJ_per_mol": -777.5, "B3LYP-D4_zero_point_energy_kJ_per_mol": 541.3, "B3LYP-D4_symmetric_stretch_of_the_bonds_to_the_centre_cm⁻¹": 205, "symmetry_number": 6, "searched": {"relaxations by the learned potential": 132, "constitutions ranked by DFT": 6, "forms that DFT began to relax": 6}, "other_forms": [{"form": "[Ba(H₂O)₈]²⁺", "spin": "singlet", "shape": "square antiprismatic", "donors": {"H₂O": 8}, "free_energy_above_it_with_no_outer_waters_kJ_per_mol": {"ωB97M-V": -0.6, "PBE0-D3(BJ)": -3.5, "r²SCAN-D4": 1.4, "LC-ωPBE-D3(BJ)": -4.7}}, {"form": "[Ba(H₂O)₇]²⁺", "spin": "singlet", "shape": "capped trigonal prismatic", "donors": {"H₂O": 7}, "free_energy_above_it_with_no_outer_waters_kJ_per_mol": {"ωB97M-V": 2.5, "PBE0-D3(BJ)": -2.9, "r²SCAN-D4": 5.3, "LC-ωPBE-D3(BJ)": -4.9}}], "forms_compared_with_outer_waters": {"about": "Each is from its own search, and as DFT left it. Their free energies are by ωB97M-V and the learned potential's vibrations, and are unsure by about 10 kJ/mol. ", "forms": [{"form": "[Ba(H₂O)₉]²⁺", "spin": "singlet", "shape": "capped square antiprismatic", "donors": {"H₂O": 9}, "free_energy_kJ_per_mol": 0}, {"form": "[Ba(H₂O)₈]²⁺", "spin": "singlet", "shape": "square antiprismatic", "donors": {"H₂O": 8}, "free_energy_kJ_per_mol": 4}]}, "its_clusters_with_outer_waters": [{"hydrogen_bonds_given_to_the_outer_waters": 17, "hydrogen_bonds_taken_from_them": 6, "ωB97M-V_charge_on_them_e": 0.55, "B3LYP-D4_bonds_to_the_centre_Å": {"H₂O": [2.805, 2.842, 2.847, 2.872, 2.889, 2.909, 2.936, 2.967, 2.967]}, "ωB97M-V_chemical_potential_less_that_with_no_outer_waters_kJ_per_mol": 20.3}, {"hydrogen_bonds_given_to_the_outer_waters": 15, "hydrogen_bonds_taken_from_them": 7, "ωB97M-V_charge_on_them_e": 0.37, "B3LYP-D4_bonds_to_the_centre_Å": {"H₂O": [2.824, 2.869, 2.894, 2.898, 2.91, 2.918, 2.924, 2.926, 2.927]}, "ωB97M-V_chemical_potential_less_that_with_no_outer_waters_kJ_per_mol": 21.2}]}, {"species": "H₃SiO₄⁻", "spin": "singlet", "the_ligands'_movable_protons_are_on": {"O": 3}, "most_positive_proton": {"on": "O", "ωB97M-V_charge_e": 0.409, "B3LYP-D4_bond_length_Å": 0.968}, "ωB97M-V_most_negative_donor's_charge_e": -1.24, "ωB97M-V_levels_eV": {"highest filled": -9.673, "lowest empty": 0.75}, "ωB97M-V_dipole_D": 2.56, "ωB97M-V_SMD_solvation_energy_kJ_per_mol": -328.1, "B3LYP-D4_zero_point_energy_kJ_per_mol": 118.1, "symmetry_number": 3, "searched": {"relaxations by the learned potential": 176, "constitutions ranked by DFT": 1, "forms that DFT began to relax": 5}, "its_clusters_with_outer_waters": [{"hydrogen_bonds_given_to_the_outer_waters": 3, "hydrogen_bonds_taken_from_them": 6, "ωB97M-V_charge_on_them_e": -0.26, "ωB97M-V_chemical_potential_less_that_with_no_outer_waters_kJ_per_mol": -28.3}, {"hydrogen_bonds_given_to_the_outer_waters": 3, "hydrogen_bonds_taken_from_them": 6, "ωB97M-V_charge_on_them_e": -0.26, "ωB97M-V_chemical_potential_less_that_with_no_outer_waters_kJ_per_mol": -24.0}, {"hydrogen_bonds_given_to_the_outer_waters": 3, "hydrogen_bonds_taken_from_them": 6, "ωB97M-V_charge_on_them_e": -0.25, "ωB97M-V_chemical_potential_less_that_with_no_outer_waters_kJ_per_mol": -29.5}]}, {"species": "[Ba(H₃SiO₄)(H₂O)₈]⁺", "spin": "singlet", "coordination_number": 9, "shape": "capped square antiprismatic", "bonds_to_the_centre": [{"donor": "OH of H₃SiO₄", "B3LYP-D4_lengths_Å": [2.94], "ωB97M-V_bond_orders": ["under 0.03"]}, {"donor": "H₂O", "B3LYP-D4_lengths_Å": [2.804, 2.813, 2.815, 2.827, 2.865, 2.884, 2.891, 2.981], "ωB97M-V_bond_orders": [0.04, 0.04, 0.04, 0.04, 0.04, 0.03, 0.04, "under 0.03"]}], "ωB97M-V_charges_e": {"Ba": 1.83, "H₃SiO₄": -0.75, "H₂O, on average": -0.01}, "the_ligands'_movable_protons_are_on": {"O, bound to the centre": 1, "O": 2}, "most_positive_proton": {"on": "O", "ωB97M-V_charge_e": 0.423, "B3LYP-D4_bond_length_Å": 0.97}, "ωB97M-V_levels_eV": {"highest filled": -10.348, "lowest empty": 0.244}, "ωB97M-V_dipole_D": 20.45, "ωB97M-V_SMD_solvation_energy_kJ_per_mol": -381.2, "B3LYP-D4_zero_point_energy_kJ_per_mol": 614.7, "symmetry_number": 1, "searched": {"relaxations by the learned potential": 220, "constitutions ranked by DFT": 23, "forms that DFT began to relax": 9}, "other_forms": [{"form": "[Ba(H₃SiO₄)(H₂O)₇]⁺", "spin": "singlet", "shape": "dodecahedral", "donors": {"OH of H₃SiO₄": 1, "H₂O": 7}, "the_ligands'_movable_protons_are_on": {"O, bound to the centre": 1, "O": 2}, "free_energy_above_it_with_no_outer_waters_kJ_per_mol": {"ωB97M-V": 3.8, "PBE0-D3(BJ)": 2.4, "r²SCAN-D4": 7.7, "LC-ωPBE-D3(BJ)": 0.5}}, {"form": "[Ba(H₃SiO₄)(H₂O)₆]⁺", "spin": "singlet", "shape": "dodecahedral", "donors": {"OH of H₃SiO₄": 1, "O of H₃SiO₄": 1, "H₂O": 6}, "the_ligands'_movable_protons_are_on": {"O, bound to the centre": 1, "O": 2}, "free_energy_above_it_with_no_outer_waters_kJ_per_mol": {"ωB97M-V": 0.7, "PBE0-D3(BJ)": 1.4, "r²SCAN-D4": 7.0, "LC-ωPBE-D3(BJ)": -4.4}}], "B3LYP-D4_harmonic_wavenumbers_cm⁻¹": "50i 18 26 33 43 47 48 49 57 61 64 73 77 80 85 90 94 99 102 106 112 117 128 136 140 154 164 166 175 178 183 186 192 193 203 210 230 254 264 274 275 278 286 297 301 312 324 342 368 378 393 406 455 530 568 585 666 755 783 788 800 876 890 915 958 1027 1566 1575 1575 1576 1576 1604 1605 1621 3070 3166 3524 3598 3767 3768 3768 3771 3805 3811 3815 3819 3820 3826 3828 3846 3847 3848 3851", "B3LYP-D4_atoms_Å": "Ba 0.000 0.000 0.000; O 1.991 0.662 -2.059; Si 1.435 0.694 -3.635; O 2.744 0.619 -4.643; O 0.331 -0.407 -3.897; O 0.872 2.260 -3.659; O -0.213 2.643 -1.085; O -1.762 0.065 -2.292; O -1.881 1.412 1.528; O -2.080 -1.833 0.476; O 0.327 -1.040 2.608; O 2.360 -1.658 0.037; O 0.524 -2.201 -1.941; O 1.832 1.651 1.356; H 2.763 0.108 -1.867; H 2.825 -0.172 -5.196; H 0.305 2.516 -4.403; H 0.109 2.667 -2.013; H -1.096 3.040 -1.116; H -1.083 -0.122 -3.003; H -2.410 -0.651 -2.366; H -2.541 1.003 2.108; H -1.705 2.280 1.922; H -2.547 -2.312 -0.226; H -2.090 -2.435 1.237; H -0.326 -0.937 3.317; H 0.739 -1.902 2.775; H 1.979 -2.185 -0.695; H 2.612 -2.298 0.718; H 0.455 -1.643 -2.772; H -0.113 -2.922 -2.046; H 1.946 2.590 1.141; H 2.028 1.585 2.303", "its_clusters_with_outer_waters": [{"hydrogen_bonds_given_to_the_outer_waters": 12, "hydrogen_bonds_taken_from_them": 6, "ωB97M-V_charge_on_them_e": 0.37, "B3LYP-D4_bonds_to_the_centre_Å": {"OH of H₃SiO₄": [2.937], "H₂O": [2.861, 2.864, 2.864, 2.885, 2.9, 2.912, 2.954, 2.962]}, "ωB97M-V_chemical_potential_less_that_with_no_outer_waters_kJ_per_mol": 33.8}], "the_first_cluster's_B3LYP-D4_atoms_Å": "Ba 0.000 0.000 0.000; O 1.669 0.160 -2.412; Si 0.783 0.389 -3.811; O 1.747 0.052 -5.120; O -0.558 -0.464 -3.768; O 0.579 2.027 -3.874; O -0.006 2.593 -1.265; O -2.187 0.389 -1.864; O -1.136 1.950 1.841; O -2.362 -1.287 0.982; O 0.121 -0.864 2.831; O 2.055 -1.935 0.470; O -0.315 -2.233 -1.766; O 1.595 1.922 1.576; H 2.243 -0.645 -2.369; H 1.548 -0.769 -5.594; H 0.364 2.393 -2.980; H 0.609 3.256 -0.876; H -0.915 2.974 -1.255; H -1.670 0.095 -2.676; H -2.895 -0.276 -1.737; H -1.576 1.432 2.537; H -1.827 2.579 1.532; H -3.076 -1.326 0.306; H -2.136 -2.228 1.160; H -0.748 -0.621 3.221; H 0.173 -1.829 2.919; H 1.721 -2.803 0.746; H 2.789 -1.722 1.106; H -0.432 -1.691 -2.596; H -1.103 -2.810 -1.710; H 0.708 2.181 1.905; H 2.036 1.503 2.348; O 4.053 -1.212 2.138; H 4.442 -1.948 2.635; H 3.563 -0.675 2.807; O -2.708 3.040 -1.438; H -3.033 3.122 -0.518; H -2.652 2.069 -1.616; O -2.550 -0.088 3.380; H -2.928 -0.657 4.067; H -2.676 -0.568 2.519; O -4.032 -1.594 -1.193; H -3.677 -2.502 -1.345; H -4.998 -1.661 -1.225; O -2.580 -3.892 -1.321; H -2.738 -4.745 -1.752; H -2.313 -4.095 -0.395; O 2.414 0.325 3.676; H 1.543 -0.128 3.548; H 2.480 0.544 4.617; O -3.994 2.367 3.673; H -3.249 2.864 4.080; H -3.621 1.467 3.554; O -1.640 -3.952 1.285; H -2.009 -4.485 2.007; H -0.680 -4.094 1.326; O 3.136 -2.089 -2.051; H 2.833 -2.128 -1.111; H 4.092 -1.940 -2.004; O 2.031 4.045 -0.085; H 2.029 3.352 0.618; H 1.839 4.875 0.378; O -3.365 3.509 1.256; H -3.271 4.456 1.440; H -3.739 3.117 2.087; O -1.649 3.745 4.395; H -1.122 3.339 3.686; H -1.184 3.510 5.213"}], "run_times": ["a search by a learned potential (OrbMol-v2, with a cheap continuum), with single points and forces by B3LYP-D4 in C-PCM water in PySCF (31 atoms): 397 s on 8 vCPUs (Intel Xeon).", "relaxation of the likeliest forms by B3LYP-D4 in C-PCM water, in PySCF (31 atoms): 2,583 s on 8 vCPUs (AMD EPYC).", "a search by a learned potential (OrbMol-v2, with a cheap continuum), with single points by B3LYP-D4 in C-PCM water in PySCF, 2 runs (3 to 8 atoms): 18 to 67 s each on 8 vCPUs (AMD EPYC).", "relaxation of the likeliest forms by B3LYP-D4 in C-PCM water, in PySCF, 2 runs (3 to 8 atoms): 17 to 177 s each on 4 vCPUs (AMD EPYC).", "vibrations by B3LYP-D4 in C-PCM water, in PySCF, 2 runs (3 to 8 atoms): 5 to 91 s each on 4 vCPUs (AMD EPYC).", "def2-TZVPD single points in PySCF, in four functionals in SMD water, and in ωB97M-V also in C-PCM and a vacuum, 9 runs (3 to 31 atoms): 11 to 1,413 s each on 4 vCPUs (AMD EPYC, Intel Xeon).", "vibrations by B3LYP-D4 in C-PCM water, in PySCF, 5 runs (22 to 30 atoms): 326 to 2,253 s each on 16 vCPUs (AMD EPYC).", "a search of outer waters by a learned potential (OrbMol-v2, with a cheap continuum), 8 runs (44 to 69 atoms): 609 to 1,549 s each on 32 vCPUs (AMD EPYC, Intel Xeon).", "relaxation with outer waters by B3LYP-D4 in C-PCM water, in PySCF, 7 runs (44 to 64 atoms): 348 to 1,693 s each on 16 vCPUs (AMD EPYC, Intel Xeon).", "def2-TZVPD single points in PySCF, in three functionals in SMD water, 5 runs (61 to 69 atoms): 760 to 1,984 s each on 32 vCPUs (AMD EPYC, Intel Xeon).", "vibrations with outer waters by B3LYP-D4 in C-PCM water, in PySCF, 14 runs (44 to 69 atoms): 1,371 to 4,805 s each on 32 vCPUs (AMD EPYC, Intel Xeon).", "def2-TZVPD single points in PySCF, in three functionals in SMD water, 3 runs (44 atoms): 546 to 598 s each on 16 vCPUs (AMD EPYC, Intel Xeon).", "a search by a learned potential (OrbMol-v2, with a cheap continuum), with single points and forces by B3LYP-D4 in C-PCM water in PySCF (33 atoms): 746 s on 16 vCPUs (AMD EPYC).", "relaxation of the likeliest forms by B3LYP-D4 in C-PCM water, in PySCF (33 atoms): 2,257 s on 16 vCPUs (AMD EPYC).", "def2-TZVPD single points in PySCF, in four functionals in SMD water, and in ωB97M-V also in C-PCM and a vacuum, 3 runs (30 to 33 atoms): 947 to 1,461 s each on 8 vCPUs (AMD EPYC, Intel Xeon).", "vibrations by B3LYP-D4 in C-PCM water, in PySCF (33 atoms): 1,278 s on 32 vCPUs (AMD EPYC).", "relaxation with outer waters by B3LYP-D4 in C-PCM water, in PySCF (69 atoms): 1,650 s on 32 vCPUs (AMD EPYC)."]}